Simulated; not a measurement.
{"subject": "Diffusion of the O interstitial, at charge 0, along the (101) twin boundary of HfO2 (monoclinic)", "series": ["Interstitials diffusing along the (101) twin boundary of HfO2 (monoclinic), in which the moving element or its charge changes", "Diffusion of the O interstitial, at charge 0, along grain boundaries of HfO2 (monoclinic), in which the boundary changes"], "method": "Plane-wave PAW r²SCAN, at a cutoff of 540 eV, with no spin–orbit coupling, zero-point energy, tunnelling or entropy. The periodic cell has 240 sites and one defect, 9.5 Å from its images. Its size is fixed, as are the atoms at its second boundary, 16.9 Å away. The perfect crystal's cell has 240 sites, and meshes that are about as dense. A learned potential proposed the defect's forms and the hops between them, some of several atoms at once, within about 4.5 Å of the boundary. An optimiser of ours then relaxed on r²SCAN's forces the forms that might be lowest, and the forms and saddles of the lowest routes, aiming at 0.03 eV/Å, on 2 k-points and with a Gaussian smearing of 0.01 eV. Those runs had no spin. Hops in which atoms pass from site to site in a ring round the cell were left out. Each relaxed hop was traced from end to end, in steps that move no atom by more than about 0.7 Å, so a short one may have no points but its ends and its top. No frequencies were calculated. Each energy is a single point on 2 k-points, with a search for lower electronic states, extrapolated from a smearing of 0.01 eV. In the hybrids that search is the program's lighter one. The other methods are such single points on r²SCAN's deciding structures, on 2 k-points, scaled to their own volume of HfO2: HSE06 (510 eV, lengths × 1), DD-PBE0 (510 eV, lengths × 1.001) and PBEsol (510 eV, lengths × 0.9974). Lengths, charges and moments are r²SCAN's. DD-PBE0 is a dielectric-dependent hybrid, whose share of exact exchange, 0.22, is one over r²SCAN's electronic permittivity of the host. Levels are means over the k-points, counted from the perfect crystal's valence edge. One with little share near the defect is the host's. A route is a chain of hops that carries the defect on without end, at least partly along the named direction, and its migration barrier is its highest point over that defect's lowest form. Of the host's atoms only O was sent from site to site, so forms and routes with antisites weren't sought, though any that turned up count. They could raise or lower the barrier. The clean boundary has the crystal's composition, and a strongly bound defect may mean that a real one doesn't. Each migration barrier counts from the lowest state in its own cell, so where the boundary binds the mover it can have a higher one than the crystal and still carry more.", "known_errors": "In random cases with a gap, a second search, twice as hard and on another potential, changed the easiest direction's value by 0.14 eV on average (10% of the mean value), and by over 0.1 eV in 2 of 12, and the other direction's by 0.05 eV on average (3% of the mean value), and by over 0.1 eV in 1 of 10. In tests, mostly of metals' grain boundaries, a new search in a cell of about twice the area changed the easiest direction's value by 0.15 eV on average (8% of the mean value), and by over 0.1 eV in 7 of 12, and the other direction's by 0.13 eV on average (6% of the mean value), and by over 0.1 eV in 3 of 11. One ordered boundary or interface at 0 K isn't a real one, which is more disordered and has many routes.", "lab_check": "This sort missed its lab check, of migration barriers in oxides. The mean error of r²SCAN was 2.69 eV for 6 measured activation energies, none in HfO₂ (75% of their size, with all of ours too low). Differences between movers in one oxide were off by 2.33 eV, or 166% of their measured size. A measured one can include the cost of forming the defect, which a migration barrier doesn't.", "clean_boundary": {"method": "r²SCAN", "crystal": "monoclinic", "disorientation_deg": 180.0, "energy_J_m2": 0.624, "excess_volume_A": 0.1, "roomiest_hole_radius_A": 2.08, "roomiest_hole_radius_in_the_bulk_A": 2.03, "repeat_in_coincidence_cells": 1, "found_by": "A search of 1,187 trials on interatomic potentials, ranked by the learned PET-MAD, varied the grains' slide, the boundary's number of atoms and its repeat, at the crystal's composition. r²SCAN relaxed the lowest candidates, and this is the lowest of those that ended soundly, or the simplest that ties with it."}, "gap_of_the_perfect_crystal_eV": {"r²SCAN": 4.59, "HSE06": 5.68, "DD-PBE0": 6.15, "PBEsol": 4.0}, "in_the_perfect_crystal": [{"defect": "the O interstitial", "searched": {"PET-MAD": {"starts": 114, "forms": 6, "paths": 346}, "r²SCAN": {"forms": 5, "paths": 2, "further_tops_looked_at": 11}}, "forms": [{"form": "A", "O_atom_farthest_off_a_site": {"neighbours_A": {"O": [1.48]}, "next_atom_beyond_those_A": 2.18, "Voronoi_volume_A3": 10.8, "from_the_nearest_O_site_A": 0.8, "Bader_charge_e": -0.72}, "host_atoms_well_off_their_sites": 1, "levels": {"r²SCAN": {"highest_filled": {"eV": 0.13, "share_near_the_defect": 0.55}, "lowest_empty": {"eV": 4.66, "share_near_the_defect": 0.69}}, "HSE06": {"highest_filled": {"eV": 0.09, "share_near_the_defect": 0.39}, "lowest_empty": {"eV": 5.87, "share_near_the_defect": 0.05}}}, "over_the_lowest_form_eV": {"r²SCAN": 0.0}}, {"form": "B", "O_atom_farthest_off_a_site": {"neighbours_A": {"O": [1.44]}, "next_atom_beyond_those_A": 2.08, "Voronoi_volume_A3": 10.1, "from_the_nearest_O_site_A": 1.05, "Bader_charge_e": -0.65}, "host_atoms_well_off_their_sites": 1, "levels": {"r²SCAN": {"highest_filled": {"eV": -0.04, "share_near_the_defect": 0.06}, "lowest_empty": {"eV": 4.68, "share_near_the_defect": 0.04}}}, "over_the_lowest_form_eV": {"r²SCAN": 0.78}}, {"form": "C", "O_atom_farthest_off_a_site": {"neighbours_A": {"O": [1.42]}, "next_atom_beyond_those_A": 2.13, "Voronoi_volume_A3": 10.0, "from_the_nearest_O_site_A": 0.82, "Bader_charge_e": -0.71}, "host_atoms_well_off_their_sites": 1, "levels": {"r²SCAN": {"highest_filled": {"eV": -0.07, "share_near_the_defect": 0.1}, "lowest_empty": {"eV": 4.66, "share_near_the_defect": 0.07}}}, "over_the_lowest_form_eV": {"r²SCAN": 0.94}}, {"form": "D", "O_atom_farthest_off_a_site": {"neighbours_A": {"O": [1.47]}, "next_atom_beyond_those_A": 2.08, "Voronoi_volume_A3": 10.0, "from_the_nearest_O_site_A": 0.83, "Bader_charge_e": -0.76}, "host_atoms_well_off_their_sites": 1, "levels": {"r²SCAN": {"highest_filled": {"eV": -0.0, "share_near_the_defect": 0.23}, "lowest_empty": {"eV": 4.51, "share_near_the_defect": 0.79}}}, "over_the_lowest_form_eV": {"r²SCAN": 0.96}}], "main_hops": [{"hop": 1, "between_forms": ["A", "A"], "atoms_that_move_A": [["O", 1.93]], "O_at_the_top": {"neighbours_A": {"O": [1.78, 1.9], "Hf": [2.04]}, "next_atom_beyond_those_A": 2.38, "Voronoi_volume_A3": 10.7, "Bader_charge_e": -0.7}, "levels": {"r²SCAN": {"highest_filled": {"eV": 0.09, "share_near_the_defect": 0.51}, "lowest_empty": {"eV": 2.7, "share_near_the_defect": 0.94}}, "HSE06": {"highest_filled": {"eV": 0.2, "share_near_the_defect": 0.63}, "lowest_empty": {"eV": 3.94, "share_near_the_defect": 0.94}}}, "top_over_its_two_ends_eV": {"r²SCAN": [0.9, 0.9]}, "top_over_the_lowest_form_eV": {"r²SCAN": 0.9}}], "lowest_route_in_any_direction": {"hops_in_a_repeat": 2, "repeat_A": 5.29, "highest_hop": 1, "migration_barrier_eV": {"r²SCAN": 0.9, "HSE06": 1.25, "DD-PBE0": 1.2, "PBEsol": 0.76}}}], "at_the_boundary": [{"defect": "the O interstitial", "searched": {"PET-MAD": {"starts": 217, "forms": 57, "paths": 1582}, "r²SCAN": {"forms": 14, "paths": 11, "further_tops_looked_at": 22}}, "forms": [{"form": "A", "O_atom_farthest_off_a_site": {"height_A": 0.95, "neighbours_A": {"O": [1.47]}, "next_atom_beyond_those_A": 2.2, "Voronoi_volume_A3": 10.9, "from_the_nearest_O_site_A": 0.96, "Bader_charge_e": -0.73}, "host_atoms_well_off_their_sites": 1, "levels": {"r²SCAN": {"highest_filled": {"eV": -0.07, "share_near_the_defect": 0.02}, "lowest_empty": {"eV": 4.32, "share_near_the_defect": 0.74}}, "HSE06": {"highest_filled": {"eV": -0.06, "share_near_the_defect": 0.01}, "lowest_empty": {"eV": 5.71, "share_near_the_defect": 0.57}}}, "over_the_lowest_form_eV": {"r²SCAN": 0.0}}, {"form": "B", "O_atom_farthest_off_a_site": {"height_A": 0.56, "neighbours_A": {"O": [1.46]}, "next_atom_beyond_those_A": 2.14, "Voronoi_volume_A3": 10.9, "from_the_nearest_O_site_A": 0.96, "Bader_charge_e": -0.71}, "host_atoms_well_off_their_sites": 1, "levels": {"r²SCAN": {"highest_filled": {"eV": 0.02, "share_near_the_defect": 0.57}, "lowest_empty": {"eV": 4.5, "share_near_the_defect": 0.65}}}, "over_the_lowest_form_eV": {"r²SCAN": 0.07}}, {"form": "C", "O_atom_farthest_off_a_site": {"height_A": 1.19, "neighbours_A": {"O": [1.47]}, "next_atom_beyond_those_A": 2.2, "Voronoi_volume_A3": 11.6, "from_the_nearest_O_site_A": 0.88, "Bader_charge_e": -0.71}, "host_atoms_well_off_their_sites": 1, "levels": {"r²SCAN": {"highest_filled": {"eV": 0.24, "share_near_the_defect": 0.85}, "lowest_empty": {"eV": 4.79, "share_near_the_defect": 0.15}}}, "over_the_lowest_form_eV": {"r²SCAN": 0.09}}, {"form": "D", "O_atom_farthest_off_a_site": {"height_A": 0.53, "neighbours_A": {"O": [1.47]}, "next_atom_beyond_those_A": 2.14, "Voronoi_volume_A3": 11.0, "from_the_nearest_O_site_A": 0.97, "Bader_charge_e": -0.72}, "host_atoms_well_off_their_sites": 1, "levels": {"r²SCAN": {"highest_filled": {"eV": -0.01, "share_near_the_defect": 0.41}, "lowest_empty": {"eV": 4.42, "share_near_the_defect": 0.69}}}, "over_the_lowest_form_eV": {"r²SCAN": 0.1}}, {"form": "E", "O_atom_farthest_off_a_site": {"height_A": 1.1, "neighbours_A": {"O": [1.47]}, "next_atom_beyond_those_A": 2.09, "Voronoi_volume_A3": 11.9, "from_the_nearest_O_site_A": 0.96, "Bader_charge_e": -0.72}, "host_atoms_well_off_their_sites": 2, "levels": {"r²SCAN": {"highest_filled": {"eV": 0.25, "share_near_the_defect": 0.86}, "lowest_empty": {"eV": 4.8, "share_near_the_defect": 0.17}}}, "over_the_lowest_form_eV": {"r²SCAN": 0.2}}, {"form": "F", "O_atom_farthest_off_a_site": {"height_A": 1.41, "neighbours_A": {"O": [1.48]}, "next_atom_beyond_those_A": 2.17, "Voronoi_volume_A3": 10.8, "from_the_nearest_O_site_A": 1.11, "Bader_charge_e": -0.69}, "host_atoms_well_off_their_sites": 1, "levels": {"r²SCAN": {"highest_filled": {"eV": 0.03, "share_near_the_defect": 0.49}, "lowest_empty": {"eV": 4.33, "share_near_the_defect": 0.8}}}, "over_the_lowest_form_eV": {"r²SCAN": 0.23}}, {"form": "G", "O_atom_farthest_off_a_site": {"height_A": 4.76, "neighbours_A": {"O": [1.48]}, "next_atom_beyond_those_A": 2.18, "Voronoi_volume_A3": 10.8, "from_the_nearest_O_site_A": 1.37, "Bader_charge_e": -0.69}, "host_atoms_well_off_their_sites": 2, "levels": {"r²SCAN": {"highest_filled": {"eV": 0.04, "share_near_the_defect": 0.5}, "lowest_empty": {"eV": 4.32, "share_near_the_defect": 0.8}}}, "over_the_lowest_form_eV": {"r²SCAN": 0.26}}, {"form": "H", "O_atom_farthest_off_a_site": {"height_A": 1.92, "neighbours_A": {"O": [1.49]}, "next_atom_beyond_those_A": 2.15, "Voronoi_volume_A3": 10.9, "from_the_nearest_O_site_A": 0.84, "Bader_charge_e": -0.7}, "host_atoms_well_off_their_sites": 3, "levels": {"r²SCAN": {"highest_filled": {"eV": -0.03, "share_near_the_defect": 0.3}, "lowest_empty": {"eV": 4.4, "share_near_the_defect": 0.8}}}, "over_the_lowest_form_eV": {"r²SCAN": 0.34}}, {"form": "I", "O_atom_farthest_off_a_site": {"height_A": 0.38, "neighbours_A": {"O": [1.48]}, "next_atom_beyond_those_A": 2.28, "Voronoi_volume_A3": 10.4, "from_the_nearest_O_site_A": 1.25, "Bader_charge_e": -0.73}, "host_atoms_well_off_their_sites": 1, "levels": {"r²SCAN": {"highest_filled": {"eV": 0.03, "share_near_the_defect": 0.38}, "lowest_empty": {"eV": 4.43, "share_near_the_defect": 0.82}}}, "over_the_lowest_form_eV": {"r²SCAN": 0.55}}], "main_hops": [{"hop": 1, "between_forms": ["D", "I"], "atoms_that_move_A": [["O", 2.2], ["O", 1.05]], "O_at_the_top": {"height_A": 0.08, "neighbours_A": {"O": [1.8, 1.9]}, "next_atom_beyond_those_A": 2.13, "Voronoi_volume_A3": 10.8, "Bader_charge_e": -0.67}, "levels": {"r²SCAN": {"highest_filled": {"eV": 0.17, "share_near_the_defect": 0.79}, "lowest_empty": {"eV": 2.83, "share_near_the_defect": 0.97}}}, "top_over_its_two_ends_eV": {"r²SCAN": [0.81, 0.36]}, "top_over_the_lowest_form_eV": {"r²SCAN": 0.91}}, {"hop": 2, "between_forms": ["D", "I"], "atoms_that_move_A": [["O", 1.8]], "O_at_the_top": {"height_A": 0.37, "neighbours_A": {"O": [1.85, 1.9]}, "next_atom_beyond_those_A": 2.26, "Voronoi_volume_A3": 10.1, "Bader_charge_e": -0.68}, "levels": {"r²SCAN": {"highest_filled": {"eV": -0.03, "share_near_the_defect": 0.11}, "lowest_empty": {"eV": 2.35, "share_near_the_defect": 0.91}}, "HSE06": {"highest_filled": {"eV": -0.05, "share_near_the_defect": 0.06}, "lowest_empty": {"eV": 3.57, "share_near_the_defect": 0.91}}}, "top_over_its_two_ends_eV": {"r²SCAN": [0.89, 0.44]}, "top_over_the_lowest_form_eV": {"r²SCAN": 0.99}}], "lowest_route_along_[010]": {"hops_in_a_repeat": 4, "repeat_A": {"[010]": 10.36, "[-101]": 7.94}, "highest_hop": 2, "migration_barrier_eV": {"r²SCAN": 0.99, "HSE06": 1.34, "DD-PBE0": 1.31, "PBEsol": 0.8}}, "lowest_route_along_[-101]": {"hops_in_a_repeat": 4, "repeat_A": {"[010]": 10.36, "[-101]": 7.94}, "highest_hop": 2, "migration_barrier_eV": {"r²SCAN": 0.99, "HSE06": 1.34, "DD-PBE0": 1.31, "PBEsol": 0.8}}}], "result": {"in the perfect crystal": {"migration_barrier_eV": {"r²SCAN": 0.9, "HSE06": 1.25, "DD-PBE0": 1.2, "PBEsol": 0.76}}, "along [010]": {"migration_barrier_eV": {"r²SCAN": 0.99, "HSE06": 1.34, "DD-PBE0": 1.31, "PBEsol": 0.8}}, "along [-101]": {"migration_barrier_eV": {"r²SCAN": 0.99, "HSE06": 1.34, "DD-PBE0": 1.31, "PBEsol": 0.8}}, "segregation_energy_eV_negative_if_bound": {"r²SCAN": -0.64, "HSE06": -0.65, "DD-PBE0": -0.65, "PBEsol": -0.57}, "easiest_top_over_the_lowest_state_in_the_perfect_crystal_eV": {"r²SCAN": 0.35, "HSE06": 0.7, "DD-PBE0": 0.66, "PBEsol": 0.22}, "easiest_direction_less_the_perfect_crystal_eV": {"r²SCAN": 0.09, "HSE06": 0.1, "DD-PBE0": 0.11, "PBEsol": 0.04}, "agreement": "In r²SCAN, HSE06 and DD-PBE0 the migration barrier is higher along the boundary. In PBEsol the difference is within 0.05 eV of zero. They span 0.07 eV, or 64% of the largest.", "with_the_segregation_energy_counted": {"about": "That difference plus the segregation energy is the change in the activation energy of the flux that this defect carries, while it's dilute and in equilibrium with the perfect crystal. A strongly bound one soon fills its sites, and then gains less. Another defect may carry more.", "easiest_direction_less_the_perfect_crystal_eV": {"r²SCAN": -0.55, "HSE06": -0.55, "DD-PBE0": -0.55, "PBEsol": -0.53}, "agreement": "The methods agree on the sign. In r²SCAN, HSE06, DD-PBE0 and PBEsol that flux has a lower activation energy along the boundary. They span 0.02 eV, or 4% of the largest."}, "log10_rates": {"about": "The common logarithm of (kT/h) exp(−E/kT), per second, with that migration barrier as E. The prefactor is assumed, and entropies and correlation are left out, so it may be off by a few powers of ten. It's for a defect that is already there.", "at_400_C": {"easiest direction": {"r²SCAN": 5.7, "HSE06": 3.1, "DD-PBE0": 3.3, "PBEsol": 7.2, "spread": 4.1}, "perfect crystal": {"r²SCAN": 6.4, "HSE06": 3.8, "DD-PBE0": 4.2, "PBEsol": 7.5, "spread": 3.7}}, "at_1000_C": {"easiest direction": {"r²SCAN": 9.5, "HSE06": 8.1, "DD-PBE0": 8.2, "PBEsol": 10.3, "spread": 2.2}, "perfect crystal": {"r²SCAN": 9.9, "HSE06": 8.5, "DD-PBE0": 8.7, "PBEsol": 10.4, "spread": 1.9}}}}, "structures": {"of": "the O interstitial, at the boundary, relaxed in r²SCAN", "cell_A": [[5.1817, 7.9432, 0.0], [-5.1817, 7.9432, 0.0], [0.0, 0.0, 33.8204]], "boundary_at_z_A": 16.91, "symbols": "Hf Hf Hf Hf Hf Hf Hf Hf Hf Hf Hf Hf O O O O O O O O O O O O O O O O O O O O O O O O Hf Hf Hf Hf Hf Hf Hf Hf Hf Hf Hf Hf Hf Hf Hf Hf Hf Hf Hf Hf Hf Hf Hf Hf Hf Hf Hf Hf Hf Hf Hf Hf Hf Hf Hf Hf Hf Hf Hf Hf Hf Hf Hf Hf Hf Hf Hf Hf Hf Hf Hf Hf Hf Hf Hf Hf Hf Hf Hf Hf Hf Hf Hf Hf Hf Hf Hf Hf O O O O O O O O O O O O O O O O O O O O O O O O O O O O O O O O O O O O O O O O O O O O O O O O O O O O O O O O O O O O O O O O O O O O O O O O O O O O O O O O O O O O O O O O O O O O O O O O O O O O O O O O O O O O O O O O O O O O O O O O O O O O O O O O O O O O O O O O O", "lowest_form_A": [[2.46, 0.02, 0.13], [4.99, 5.44, 1.63], [0.19, 2.0, 1.74], [0.19, 5.97, 32.08], [4.99, 1.47, 32.19], [2.46, 3.99, 33.69], [2.46, 7.96, 0.13], [4.99, 13.39, 1.63], [0.19, 9.94, 1.74], [0.19, 13.91, 32.08], [4.99, 9.41, 32.19], [2.46, 11.93, 33.69], [1.34, 6.0, 0.19], [4.13, 1.2, 0.31], [3.58, 6.89, 1.5], [1.24, 3.82, 1.57], [3.8, 3.7, 1.83], [1.56, 0.46, 1.91], [1.56, 4.44, 31.91], [3.8, 7.67, 31.99], [1.24, 7.79, 32.25], [3.58, 2.91, 32.32], [4.13, 5.17, 33.51], [1.34, 2.02, 33.63], [1.34, 13.94, 0.19], [4.13, 9.14, 0.31], [3.58, 14.83, 1.5], [1.24, 11.76, 1.57], [3.8, 11.64, 1.83], [1.56, 8.41, 1.91], [1.56, 12.38, 31.91], [3.8, 15.61, 31.99], [1.24, 15.74, 32.25], [3.58, 10.86, 32.32], [4.13, 13.11, 33.51], [1.34, 9.97, 33.63], [2.81, 7.47, 3.36], [2.38, 4.04, 3.44], [4.96, 1.59, 5.02], [0.22, 6.1, 5.12], [2.83, 3.65, 6.7], [2.38, 0.22, 6.8], [4.98, 5.71, 8.39], [0.24, 2.27, 8.47], [2.82, 7.77, 10.07], [2.38, 4.35, 10.13], [5.03, 1.87, 11.72], [0.18, 6.38, 11.91], [2.84, 3.88, 13.31], [2.38, 0.44, 13.53], [4.85, 6.02, 15.24], [0.07, 2.57, 15.32], [2.34, 8.41, 16.93], [2.81, 3.93, 17.17], [0.14, 6.42, 18.57], [4.98, 1.9, 18.77], [2.33, 4.4, 20.35], [2.77, 7.81, 20.41], [0.2, 2.34, 22.0], [4.95, 5.78, 22.1], [2.35, 0.3, 23.67], [2.8, 3.73, 23.78], [0.2, 6.2, 25.35], [4.95, 1.68, 25.45], [2.36, 4.16, 27.02], [2.8, 7.59, 27.12], [0.21, 2.11, 28.7], [4.95, 5.54, 28.81], [2.38, 0.06, 30.38], [2.81, 3.49, 30.47], [2.81, 15.41, 3.36], [2.38, 11.98, 3.44], [4.96, 9.54, 5.02], [0.22, 14.04, 5.12], [2.83, 11.6, 6.7], [2.38, 8.15, 6.8], [4.98, 13.66, 8.39], [0.24, 10.22, 8.47], [2.82, 15.71, 10.06], [2.39, 12.28, 10.16], [5.03, 9.82, 11.74], [0.2, 14.31, 11.89], [2.79, 11.86, 13.39], [2.38, 8.39, 13.55], [4.81, 14.02, 15.23], [0.09, 10.52, 15.28], [2.35, 16.35, 16.93], [2.72, 11.91, 17.07], [0.16, 14.37, 18.6], [4.96, 9.86, 18.76], [2.35, 12.34, 20.32], [2.78, 15.76, 20.41], [0.21, 10.28, 22.01], [4.94, 13.72, 22.09], [2.35, 8.24, 23.67], [2.79, 11.68, 23.77], [0.2, 14.14, 25.35], [4.94, 9.63, 25.45], [2.36, 12.1, 27.02], [2.8, 15.53, 27.12], [0.21, 10.05, 28.7], [4.95, 13.49, 28.81], [2.38, 8.0, 30.38], [2.81, 11.43, 30.46], [4.18, 1.02, 3.13], [1.27, 5.87, 3.15], [3.93, 5.66, 3.65], [0.97, 2.58, 3.68], [3.54, 3.03, 4.79], [1.32, 7.92, 4.82], [3.85, 7.71, 5.32], [1.69, 4.7, 5.34], [4.29, 5.04, 6.48], [1.27, 2.04, 6.5], [3.93, 1.83, 6.99], [0.9, 6.78, 7.03], [3.5, 7.1, 8.16], [1.34, 4.1, 8.16], [3.87, 3.89, 8.68], [1.69, 0.87, 8.71], [4.3, 1.22, 9.82], [1.27, 6.15, 9.85], [3.93, 5.96, 10.37], [0.96, 2.91, 10.35], [3.64, 3.36, 11.47], [1.33, 0.17, 11.55], [3.86, 0.1, 12.03], [1.62, 4.94, 12.05], [4.15, 5.48, 13.27], [1.44, 2.26, 12.98], [4.03, 2.08, 13.7], [0.91, 7.02, 13.82], [3.44, 7.51, 15.26], [1.03, 4.34, 14.49], [3.63, 4.12, 15.24], [1.62, 1.34, 15.21], [0.86, 7.07, 16.67], [3.95, 2.11, 16.8], [1.04, 4.44, 15.96], [1.3, 2.31, 17.39], [1.58, 5.0, 18.42], [3.82, 0.13, 18.45], [1.3, 0.25, 18.92], [3.54, 3.36, 19.01], [0.9, 2.98, 20.11], [3.89, 6.0, 20.11], [1.23, 6.21, 20.62], [4.28, 1.24, 20.67], [1.68, 0.96, 21.76], [3.83, 3.95, 21.8], [1.31, 4.17, 22.3], [3.44, 7.12, 22.33], [0.85, 6.88, 23.44], [3.9, 1.9, 23.48], [1.24, 2.13, 23.96], [4.3, 5.08, 24.01], [1.71, 4.84, 25.11], [3.83, 7.8, 25.15], [1.32, 0.09, 25.64], [3.45, 3.05, 25.69], [0.86, 2.8, 26.78], [3.91, 5.76, 26.83], [1.25, 5.98, 27.32], [4.29, 1.02, 27.35], [1.69, 0.73, 28.47], [3.83, 3.72, 28.51], [1.31, 3.93, 29.0], [3.51, 6.97, 29.03], [0.95, 6.55, 30.14], [3.92, 1.67, 30.17], [1.26, 1.9, 30.67], [4.18, 4.97, 30.7], [4.18, 8.96, 3.13], [1.27, 13.82, 3.15], [3.93, 13.6, 3.65], [0.97, 10.52, 3.68], [3.54, 10.97, 4.79], [1.32, 15.87, 4.82], [3.85, 15.65, 5.32], [1.69, 12.65, 5.34], [4.29, 12.98, 6.48], [1.27, 9.98, 6.5], [3.93, 9.78, 7.0], [0.91, 14.72, 7.03], [3.5, 15.03, 8.15], [1.35, 12.04, 8.17], [3.87, 11.83, 8.69], [1.7, 8.81, 8.7], [4.28, 9.17, 9.84], [1.28, 14.06, 9.86], [3.93, 13.9, 10.38], [1.0, 10.83, 10.35], [3.62, 11.32, 11.57], [1.34, 8.15, 11.58], [3.87, 8.02, 12.06], [1.59, 12.87, 12.08], [4.03, 13.55, 13.25], [1.38, 10.28, 13.1], [4.02, 10.02, 13.75], [0.93, 14.93, 13.83], [3.45, 15.52, 15.26], [1.16, 12.23, 15.28], [3.73, 12.11, 15.24], [1.61, 9.23, 15.23], [0.9, 14.97, 16.65], [3.91, 10.06, 16.78], [4.01, 13.54, 17.23], [1.28, 10.32, 17.35], [1.56, 12.93, 18.4], [3.83, 8.05, 18.43], [1.3, 8.2, 18.91], [3.53, 11.34, 18.92], [0.93, 10.91, 20.11], [3.89, 13.95, 20.11], [1.23, 14.14, 20.61], [4.26, 9.2, 20.65], [1.68, 8.9, 21.77], [3.83, 11.89, 21.79], [1.32, 12.12, 22.3], [3.43, 15.07, 22.33], [0.85, 14.83, 23.44], [3.9, 9.84, 23.48], [1.24, 10.07, 23.97], [4.3, 13.02, 24.01], [1.71, 12.79, 25.11], [3.83, 15.74, 25.15], [1.32, 8.03, 25.64], [3.45, 10.99, 25.68], [0.86, 10.74, 26.78], [3.91, 13.7, 26.83], [1.25, 13.93, 27.32], [4.28, 8.96, 27.35], [1.69, 8.67, 28.47], [3.83, 11.66, 28.51], [1.31, 11.88, 29.0], [3.51, 14.91, 29.03], [0.95, 14.5, 30.14], [3.92, 9.62, 30.17], [1.26, 9.84, 30.67], [4.18, 12.92, 30.7], [4.14, 5.49, 17.23]], "top_of_the_easiest_route_A": [[2.46, 0.02, 0.13], [4.99, 5.44, 1.63], [0.19, 2.0, 1.74], [0.19, 5.97, 32.08], [4.99, 1.47, 32.19], [2.46, 3.99, 33.69], [2.46, 7.96, 0.13], [4.99, 13.39, 1.63], [0.19, 9.94, 1.74], [0.19, 13.91, 32.08], [4.99, 9.41, 32.19], [2.46, 11.93, 33.69], [1.34, 6.0, 0.19], [4.13, 1.2, 0.31], [3.58, 6.89, 1.5], [1.24, 3.82, 1.57], [3.8, 3.7, 1.83], [1.56, 0.46, 1.91], [1.56, 4.44, 31.91], [3.8, 7.67, 31.99], [1.24, 7.79, 32.25], [3.58, 2.91, 32.32], [4.13, 5.17, 33.51], [1.34, 2.02, 33.63], [1.34, 13.94, 0.19], [4.13, 9.14, 0.31], [3.58, 14.83, 1.5], [1.24, 11.76, 1.57], [3.8, 11.64, 1.83], [1.56, 8.41, 1.91], [1.56, 12.38, 31.91], [3.8, 15.61, 31.99], [1.24, 15.74, 32.25], [3.58, 10.86, 32.32], [4.13, 13.11, 33.51], [1.34, 9.97, 33.63], [2.81, 7.47, 3.36], [2.38, 4.04, 3.45], [4.95, 1.59, 5.03], [0.21, 6.09, 5.14], [2.8, 3.64, 6.72], [2.36, 0.21, 6.82], [4.95, 5.7, 8.4], [0.21, 2.26, 8.5], [2.8, 7.74, 10.08], [2.35, 4.32, 10.17], [4.95, 1.85, 11.76], [0.2, 6.37, 11.88], [2.76, 3.9, 13.42], [2.35, 0.45, 13.55], [4.98, 5.87, 15.18], [0.19, 2.51, 15.28], [2.71, 8.0, 16.77], [2.77, 3.9, 17.08], [0.25, 6.48, 18.55], [4.96, 1.96, 18.7], [2.36, 4.42, 20.3], [2.84, 7.84, 20.36], [0.24, 2.36, 21.95], [4.98, 5.79, 22.06], [2.38, 0.32, 23.63], [2.83, 3.75, 23.74], [0.23, 6.22, 25.32], [4.98, 1.7, 25.42], [2.38, 4.17, 27.0], [2.82, 7.6, 27.1], [0.22, 2.11, 28.68], [4.96, 5.55, 28.79], [2.38, 0.06, 30.37], [2.81, 3.49, 30.46], [2.81, 15.41, 3.36], [2.38, 11.98, 3.45], [4.95, 9.53, 5.03], [0.21, 14.04, 5.14], [2.8, 11.58, 6.72], [2.36, 8.15, 6.82], [4.95, 13.64, 8.4], [0.21, 10.2, 8.5], [2.79, 15.68, 10.08], [2.35, 12.25, 10.18], [4.95, 9.8, 11.76], [0.2, 14.3, 11.89], [2.79, 11.86, 13.45], [2.37, 8.43, 13.56], [5.01, 13.87, 15.17], [0.15, 10.5, 15.21], [2.7, 15.89, 16.78], [2.83, 11.95, 17.11], [0.24, 14.31, 18.54], [5.04, 9.85, 18.67], [2.42, 12.38, 20.32], [2.82, 15.78, 20.36], [0.24, 10.31, 21.96], [4.99, 13.76, 22.06], [2.39, 8.27, 23.62], [2.83, 11.7, 23.75], [0.23, 14.16, 25.32], [4.98, 9.65, 25.42], [2.38, 12.11, 27.0], [2.82, 15.55, 27.1], [0.22, 10.06, 28.68], [4.97, 13.5, 28.79], [2.38, 8.01, 30.37], [2.81, 11.44, 30.46], [4.18, 1.01, 3.13], [1.26, 5.87, 3.16], [3.92, 5.66, 3.66], [0.96, 2.58, 3.68], [3.52, 3.02, 4.81], [1.31, 7.91, 4.83], [3.84, 7.71, 5.33], [1.68, 4.7, 5.36], [4.28, 5.03, 6.5], [1.25, 2.03, 6.52], [3.91, 1.82, 7.01], [0.88, 6.78, 7.05], [3.46, 7.07, 8.17], [1.32, 4.09, 8.2], [3.84, 3.87, 8.7], [1.69, 0.88, 8.73], [4.28, 1.17, 9.85], [1.24, 6.14, 9.88], [3.9, 5.92, 10.38], [0.88, 2.93, 10.41], [3.47, 3.24, 11.53], [1.32, 0.24, 11.58], [3.84, 0.02, 12.06], [1.63, 4.96, 12.09], [4.2, 5.37, 13.21], [1.24, 2.28, 13.25], [3.91, 2.05, 13.72], [0.98, 6.98, 13.79], [3.59, 7.48, 15.02], [1.29, 4.26, 15.06], [3.8, 4.09, 15.23], [1.64, 1.1, 15.4], [1.07, 6.8, 16.6], [3.9, 1.93, 16.73], [3.75, 5.9, 17.06], [1.06, 2.75, 17.22], [1.63, 5.02, 18.41], [3.94, 0.12, 18.48], [1.4, 0.26, 18.76], [3.42, 3.27, 18.94], [0.93, 2.99, 20.07], [3.94, 5.97, 20.05], [1.29, 6.28, 20.57], [4.31, 1.29, 20.62], [1.72, 0.98, 21.71], [3.87, 3.97, 21.76], [1.35, 4.21, 22.25], [3.49, 7.17, 22.26], [0.9, 6.91, 23.41], [3.94, 1.93, 23.44], [1.27, 2.14, 23.93], [4.32, 5.12, 23.98], [1.72, 4.85, 25.08], [3.86, 7.82, 25.12], [1.34, 0.1, 25.62], [3.49, 3.08, 25.65], [0.9, 2.8, 26.77], [3.93, 5.78, 26.81], [1.27, 5.99, 27.3], [4.3, 1.05, 27.32], [1.69, 0.72, 28.46], [3.85, 3.73, 28.49], [1.32, 3.94, 28.99], [3.53, 6.98, 29.02], [0.96, 6.55, 30.14], [3.93, 1.68, 30.16], [1.27, 1.9, 30.66], [4.18, 4.98, 30.69], [4.18, 8.96, 3.13], [1.26, 13.81, 3.16], [3.92, 13.6, 3.66], [0.96, 10.52, 3.68], [3.52, 10.96, 4.81], [1.31, 15.86, 4.83], [3.84, 15.65, 5.33], [1.68, 12.64, 5.36], [4.28, 12.97, 6.5], [1.25, 9.97, 6.52], [3.91, 9.76, 7.01], [0.88, 14.72, 7.05], [3.46, 15.01, 8.17], [1.32, 12.03, 8.2], [3.84, 11.81, 8.7], [1.7, 8.83, 8.73], [4.29, 9.11, 9.85], [1.25, 14.08, 9.89], [3.91, 13.86, 10.38], [0.88, 10.87, 10.41], [3.47, 11.18, 11.54], [1.32, 8.19, 11.58], [3.83, 7.99, 12.08], [1.65, 12.89, 12.09], [4.22, 13.31, 13.22], [1.25, 10.22, 13.24], [3.91, 10.02, 13.76], [0.95, 14.89, 13.79], [3.58, 15.37, 15.02], [1.31, 12.22, 14.97], [3.89, 12.06, 15.33], [1.6, 9.12, 15.48], [1.02, 14.74, 16.6], [3.84, 9.92, 16.76], [3.96, 13.8, 17.11], [0.97, 10.99, 17.26], [1.9, 13.15, 18.49], [3.97, 8.03, 18.46], [1.4, 8.28, 18.73], [3.62, 11.36, 18.88], [0.94, 10.98, 20.04], [3.98, 13.97, 20.1], [1.27, 14.19, 20.6], [4.28, 9.25, 20.61], [1.72, 8.93, 21.7], [3.89, 11.92, 21.78], [1.36, 12.14, 22.27], [3.48, 15.11, 22.29], [0.89, 14.84, 23.41], [3.94, 9.87, 23.45], [1.28, 10.08, 23.93], [4.32, 13.07, 23.98], [1.72, 12.79, 25.09], [3.86, 15.76, 25.12], [1.34, 8.05, 25.62], [3.49, 11.03, 25.66], [0.9, 10.74, 26.77], [3.93, 13.72, 26.81], [1.27, 13.93, 27.3], [4.3, 8.99, 27.32], [1.69, 8.67, 28.46], [3.85, 11.67, 28.5], [1.32, 11.88, 28.99], [3.53, 14.93, 29.02], [0.96, 14.49, 30.14], [3.93, 9.62, 30.16], [1.27, 9.84, 30.66], [4.18, 12.92, 30.69], [4.98, 4.54, 17.28]]}, "run_times": ["search for forms and paths on the learned potential PET-MAD (241 atoms): 15,253 s on 16 vCPUs (AMD EPYC).", "r²SCAN relaxations of forms, paths and saddles in the DFT code, 54 runs (241 atoms): 250 to 14,543 s each on 16 vCPUs (AMD EPYC, AMD EPYC 9755, Intel Xeon, Intel Xeon 6975P-C, Intel Xeon Platinum 8175M, Intel Xeon Platinum 8259CL, Intel Xeon Platinum 8488C).", "search for forms and paths on the learned potential PET-MAD, 18 runs (241 atoms): 4 to 6,391 s each on 8 vCPUs (AMD EPYC, Intel Xeon).", "r²SCAN single point, with a search for lower electronic states, in the DFT code, 18 runs (240 to 241 atoms): 25 to 47 s each on one H100.", "HSE06 stresses of the perfect crystal, for its lattice, in the DFT code (12 atoms): 42 s on 16 vCPUs (AMD EPYC).", "HSE06 single point, with a search for lower electronic states, in the DFT code, 5 runs (240 to 241 atoms): 78 to 90 s each on one H100.", "r²SCAN electronic permittivity of the perfect crystal (12 atoms): 29 s on 16 vCPUs (AMD EPYC).", "DD-PBE0 stresses of the perfect crystal, for its lattice, in the DFT code (12 atoms): 34 s on 16 vCPUs (AMD EPYC).", "DD-PBE0 single point, with a search for lower electronic states, in the DFT code, 4 runs (241 atoms): 93 to 105 s each on one H100.", "PBEsol stresses of the perfect crystal, for its lattice, in the DFT code (12 atoms): 10 s on 16 vCPUs (AMD EPYC).", "PBEsol single point, with a search for lower electronic states, in the DFT code, 5 runs (240 to 241 atoms): 16 to 20 s each on one H100.", "DD-PBE0 single point, with a search for lower electronic states, in the DFT code, 2 runs (240 atoms): 86 to 99 s each on one H200.", "r²SCAN band edges of the perfect crystal (12 atoms): 5 s on 16 vCPUs (AMD EPYC).", "HSE06 band edges of the perfect crystal (12 atoms): 14 s on 16 vCPUs (AMD EPYC).", "DD-PBE0 band edges of the perfect crystal (12 atoms): 16 s on 16 vCPUs (AMD EPYC).", "PBEsol band edges of the perfect crystal (12 atoms): 4 s on 16 vCPUs (AMD EPYC).", "HSE06 single point, with a search for lower electronic states, in the DFT code (240 atoms): 86 s on one H200.", "PBEsol single point, with a search for lower electronic states, in the DFT code (240 atoms): 21 s on one H200."]}